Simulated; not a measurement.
{"formula": "Mn3(AsO4)2", "space_group": "P2_1/c", "property": "effective masses", "method": {"name": "r²SCAN+U without spin–orbit coupling or phonons, as the bare bands' conductivity masses, averaged over each edge's carriers at 300 K", "program": "The DFT code and BoltzTraP2 26.3.1", "known_error": "We have no test on magnets, whose masses depend strongly on the functional and the U."}, "notes": ["A carrier's mass is the harmonic mean over directions.", "The distance to the next band is the least at one k-point, among the states within 0.1 eV of the edge.", "A density-of-states mass is that of one band with both spins which would hold as many carriers.", "The moments are held in their order, which a real crystal may have lost at 300 K. Another order, even of nearly the same energy, can halve or double a heavy mass.", "Values are capped at 50 mₑ. A heavier mass is only rough, and the interpolation's noise can make it far too light.", "These masses can depend strongly on the U, and with the same U two codes differed by a quarter in one of our tests. Real carriers in such a crystal may hop as small polarons, which are left out.", "Coordinates of k are in the reciprocal axes of the conventional cell.", "The remaining notes are on the crystal's structure and ground state.", "A real form can lie above another if it is made at high pressure or temperature. DFT can also misrank two forms, as r²SCAN puts rutile above anatase, and hcp Co above bcc.", "In our tests on oxides of divalent Mn or Ni, the gap in r²SCAN with a U was mostly too narrow, by up to 1.8 eV.", "r²SCAN+U can choose the wrong magnetic order, or give one to a crystal that really has none."], "caution": "The crystal's structure or ground state is in some doubt; see the notes after the results.", "values": {"electron_mass_mₑ": 0.41, "electron_masses_by_direction_mₑ": {"along b": 0.39, "at 9° from [10−1]": 0.41, "at 24° from the normal to the ab plane": 0.44}, "electron_density_of_states_mass_mₑ": 0.29, "effective_density_of_conduction_states_at_300_K_per_cm3": 4e+18, "conduction_bottom_at": "Γ", "distance_to_the_next_conduction_band_of_its_spin_eV": 1.21, "distance_to_the_conduction_bottom_of_the_other_spin_eV": 0.04, "hole_mass_mₑ": 2.6, "hole_masses_by_direction_mₑ": {"at 4° from the normal to the ab plane": 0.96, "at 4° from a": 9.6, "along b": "over 50"}, "hole_density_of_states_mass_mₑ": 4.0, "effective_density_of_valence_states_at_300_K_per_cm3": 2e+20, "valence_top_at": "zone-boundary point k = (0, 0, 0.5)", "distance_to_the_next_valence_band_of_its_spin_eV": 0.0, "distance_to_the_valence_top_of_the_other_spin_eV": 0.27}, "structure": {"cell": {"a": 9.11, "b": 11.818, "c": 6.437, "beta": 98.64}, "sites": [["Mn", "4e", 0.06, 0.1131, 0.1414], ["Mn", "4e", 0.2687, 0.0798, 0.6696], ["Mn", "4e", 0.3666, 0.6977, 0.6268], ["As", "4e", 0.0874, 0.6365, 0.8917], ["As", "4e", 0.3934, 0.0826, 0.1897], ["O", "4e", 0.0715, 0.2103, 0.606], ["O", "4e", 0.0753, 0.5655, 0.6608], ["O", "4e", 0.1204, 0.5606, 0.1161], ["O", "4e", 0.2312, 0.7258, 0.8792], ["O", "4e", 0.2604, 0.0827, 0.9768], ["O", "4e", 0.2866, 0.1183, 0.372], ["O", "4e", 0.4764, 0.5456, 0.7358], ["O", "4e", 0.4791, 0.6828, 0.3353]], "relaxed_in": "r²SCAN+U (U = 1.7 eV on Mn)", "starting_structure": "a measured one from the Crystallography Open Database"}, "ground_state": {"method": "r²SCAN+U", "program": "dft", "energy_above_hull_meV_per_atom": 10, "magnetic_order": "ferrimagnetic", "kind_of_order_is_decided_in_this_method": false}, "notes_on_the_results": {"notes": ["Holes, whose edge lies at the zone-boundary point k = (0, 0, 0.5): 0.96 mₑ at 4° from the normal to the ab plane, 9.59 at 4° from a and 160 along b, with a harmonic mean of 2.61. Their density-of-states mass, that of one band with both spins which would hold as many carriers as all their valleys do, is 4.00 mₑ. Two bands of one spin meet at the edge, to within 5 meV. The other spin's edge lies about 0.27 eV lower.", "The remaining notes are on the crystal's structure and ground state.", "The crystal lies 10 meV per atom above another structure of this formula, a measured one (COD 1560681) in space group P2_1/c too but with its atoms arranged differently.", "The magnetic order is undecided, since the lowest states are too close to rank with confidence.", "The gap depends on the order: in r²SCAN+U and on the same k-points, another state, with a net moment of 5.0 μB per formula unit, has a gap that is 0.12 eV narrower."]}, "run_times": {"this_property": ["r²SCAN+U single point with band energies, 9 runs (52 atoms, 72 k-points, spin-polarised): from 89 s (bands at 1 k-point) to 7.5 min (bands at 160 k-points) on 16 vCPUs (AMD EPYC), summing to 46 min.", "BoltzTraP2, band interpolation and Boltzmann transport (52 atoms, 8 bands, 425 irreducible k-points): 5 s on 4 vCPUs (AMD EPYC).", "Together these used 12 vCPU-hours."]}}